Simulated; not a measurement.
{"formula": "SrSnN", "space_group": "P4/nmm", "property": "plasma frequency and Fermi velocity", "method": {"name": "r²SCAN", "program": "The DFT code and BoltzTraP2 26.3.1", "known_error": "In our tests on 28 metals, its plasma frequencies missed the measured ones by 13% in the median and were mostly too high, most of all in the magnets Fe and FeSn, at 1.7 and 2.6 times the measured."}, "notes": ["BoltzTraP2 interpolated the bands from 369 irreducible k-points. The sums over the Fermi surface are at 300 K, without spin–orbit coupling. The plasma frequency is Drude's, unscreened. All electrons are taken to have one mean free path λ, which isn't calculated. Correlations that make electrons heavier are left out."], "values": {"plasma_frequency_eV": 5.06, "rms_fermi_velocity_1e5_m_per_s": 10.5, "resistivity_times_mean_free_path_1e-16_ohm_m2": 22.5, "lowest_plasma_frequency_eV": 1.41, "highest_plasma_frequency_eV": 6.11, "resistivity_times_mean_free_path_along_best_axis_1e-16_ohm_m2": 15.7, "resistivity_times_mean_free_path_along_worst_axis_1e-16_ohm_m2": 175}, "structure": {"origin_choice": 2, "cell": {"a": 4.007, "c": 7.908}, "sites": [["Sr", "2c", 0.25, 0.25, 0.1494], ["Sn", "2c", 0.25, 0.25, 0.574], ["N", "2c", 0.25, 0.25, 0.8334]], "relaxed_in": "r²SCAN", "starting_structure": "a calculated one from the Alexandria database"}, "ground_state": {"method": "r²SCAN", "program": "dft", "energy_above_hull_meV_per_atom": 53, "magnetic_order": "none"}, "notes_on_the_results": {"notes": ["The plasma frequency is 6.11 eV in the ab plane and 1.41 along c, with a root mean square of 5.06. On their own k-mesh, these sums have 0.19 states per eV and atom at the Fermi level.", "The resistivity times λ is 15.7 × 10⁻¹⁶ Ω m² in the ab plane and 175 along c, with a harmonic mean of 22.5."]}, "run_times": {"this_property": ["r²SCAN single point with band energies, 2 runs (6 atoms, 384 k-points): 8 s (bands at 65 k-points) and 12 s (bands at 160 k-points) on 4 vCPUs (AMD EPYC).", "r²SCAN single point with band energies, 3 runs (6 atoms, 384 k-points): from 6 s (bands at 369 k-points) to 9 s (bands at 320 k-points) on 16 vCPUs (AMD EPYC), summing to 23 s.", "BoltzTraP2, band interpolation and Boltzmann transport, 3 runs (6 atoms, 4 bands): from 7 s (369 irreducible k-points) to 10 s (65 irreducible k-points) on 4 vCPUs (AMD EPYC), summing to 26 s.", "Together these used 9.2 vCPU-minutes."]}}